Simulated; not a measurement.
{"formula": "RaV2O5", "space_group": "Pmmn", "property": "effective masses", "method": {"name": "r²SCAN+U without spin–orbit coupling or phonons, as the bare bands' conductivity masses, averaged over each edge's carriers at 300 K", "program": "The DFT code and BoltzTraP2 26.3.1"}, "notes": ["A carrier's mass is the harmonic mean over directions.", "The distance to the next band is the least at one k-point, among the states within 0.1 eV of the edge.", "The moments are held in their order, which a real crystal may have lost at 300 K. Another order, even of nearly the same energy, can halve or double a heavy mass.", "Values are capped at 50 mₑ. A heavier mass is only rough, and the interpolation's noise can make it far too light.", "These masses can depend strongly on the U, and with the same U two codes differed by a quarter in one of our tests. Real carriers in such a crystal may hop as small polarons, which are left out.", "Coordinates of k are in the reciprocal axes of the conventional cell.", "The remaining notes are on the crystal's structure and ground state.", "Nearly all the compounds of Ra from which the hull is built are copies of like elements' compounds, so a missing competing phase is likelier than usual.", "r²SCAN+U can choose the wrong magnetic order, or give one to a crystal that really has none.", "A U can give moments to a compound with one d electron that really has none, as it does the metal SrVO₃, and VO₂, whose ions really pair."], "caution": "Some of these results are doubtful; see the notes after them.", "values": {"electron_mass_mₑ": 3.3, "electron_masses_by_direction_mₑ": {"along a": 1.1, "along b": "over 50", "along c": "over 50"}, "electron_density_of_states_mass_mₑ": 12, "effective_density_of_conduction_states_at_300_K_per_cm3": 1.1e+21, "conduction_bottom_at": "near k = (0.23, 0.39, 0.17)", "distance_to_the_next_conduction_band_of_its_spin_eV": 0.02, "hole_mass_mₑ": 9.6, "hole_masses_by_direction_mₑ": {"along a": 3.5, "along c": 40, "along b": "over 50"}, "hole_density_of_states_mass_mₑ": 15, "effective_density_of_valence_states_at_300_K_per_cm3": 1.4e+21, "valence_top_at": "zone-boundary point k = (0.5, 0, 0)", "distance_to_the_next_valence_band_of_its_spin_eV": 0.0}, "structure": {"origin_choice": 2, "cell": {"a": 3.918, "b": 10.609, "c": 5.807}, "sites": [["Ra", "2a", 0.25, 0.25, 0.1034], ["V", "4e", 0.25, 0.5942, 0.406], ["O", "2b", 0.25, 0.75, 0.5647], ["O", "4e", 0.25, 0.0742, 0.5177], ["O", "4e", 0.25, 0.6032, 0.122]], "relaxed_in": "r²SCAN+U (U = 1 eV on V)", "starting_structure": "a guess, made by putting other elements into another crystal's structure, with its cell estimated from like compounds, by learned potentials and a fit to DFT's volumes"}, "ground_state": {"method": "r²SCAN+U", "program": "dft", "energy_above_hull_meV_per_atom": 48, "magnetic_order": "antiferromagnetic"}, "notes_on_the_results": {"notes": ["Electrons, whose edge lies at a point near k = (0.23, 0.39, 0.17): 1.13 mₑ along a, 98 along b and 140 along c, with a harmonic mean of 3.33. Their density-of-states mass, with all bands and valleys, is 12.2 mₑ. At the edge's own wavevector, the next band of its spin lies 0.22 eV higher. Among the states within 0.1 eV of the edge, that vertical distance falls to about 0.02 eV.", "Holes, whose edge lies at the zone-boundary point k = (0.5, 0, 0): 3.51 mₑ along a, 39.5 along c and 360 along b, with a harmonic mean of 9.59. Their density-of-states mass, with all bands and valleys, is 14.6 mₑ. Two bands of one spin meet at the edge, to within 5 meV.", "The gap of these bands, 1.77 eV, is well under HSE06's, 3.37, but HSE06 can overstate the gaps of such compounds, so either may be the nearer."], "on_the_method": {"known_error": "We have no test on magnets or on bands as narrow as its electrons' and holes', whose masses depend strongly on the functional and the U, and whose real carriers often hop as small polarons."}}, "run_times": {"this_property": ["r²SCAN+U single point with band energies, 6 runs (16 atoms, 168 k-points, spin-polarised): from 36 s (bands at 1 k-point) to 2.0 min (bands at 320 k-points) on 16 vCPUs, summing to 7.6 min.", "BoltzTraP2, band interpolation and Boltzmann transport (16 atoms, 8 bands, 585 irreducible k-points): 12 s on 4 vCPUs (AMD EPYC).", "Together these used 2.0 vCPU-hours."]}}